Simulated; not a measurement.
{"formula": "InSnO2F", "space_group": "P4mm", "property": "electronic permittivity and Born charges", "method": {"name": "HSE06 perturbation theory, with the ions held, on the structure from r²SCAN+rVV10", "program": "dft", "known_error": "In our tests of HSE06 on 19 crystals without moments, the electronic permittivity was typically 2% from the measured one, and at worst 35% too low."}, "notes": ["The indices and the reflectance, at normal incidence, hold well below the gap and above the vibrations, and the polarisability is by Clausius and Mossotti's relation. A single permittivity is a mean over directions, and the single index and the reflectance follow from the mean electronic permittivity. The principal indices are listed lowest first, and the birefringence is their spread.", "Tensors have x along a and y in the plane of a and b, and a Born tensor is that of the atom at its site's listed position, with a row for each direction of the field.", "The structure's stability wasn't tested in HSE06.", "The values leave out spin–orbit coupling.", "The remaining notes are on the crystal's structure and ground state.", "The gap of an oxide of Zn, Cd, In or tetravalent Sn in r²SCAN+rVV10 is often half the real one."], "values": {"electronic_permittivity": 4.27, "refractive_index": 2.07, "principal_refractive_indices": [2.013, 2.093, 2.093], "birefringence": 0.08, "reflectance_below_the_gap": 0.121, "electronic_polarisability_Å3_per_formula_unit": 9.46, "electronic_permittivity_tensor": [[4.38, 0, 0], [0, 4.38, 0], [0, 0, 4.05]], "born_charges_e": [{"site": "In", "mean": 3.41, "tensor": [[3.37, 0, 0], [0, 3.37, 0], [0, 0, 3.48]]}, {"site": "Sn", "mean": 3.05, "tensor": [[3.63, 0, 0], [0, 3.63, 0], [0, 0, 1.89]]}, {"site": "O", "mean": -2.43, "tensor": [[-2.35, 0, 0], [0, -3.17, 0], [0, 0, -1.76]]}, {"site": "F", "mean": -1.6, "tensor": [[-1.48, 0, 0], [0, -1.48, 0], [0, 0, -1.85]]}]}, "structure": {"cell": {"a": 3.966, "c": 4.829}, "sites": [["In", "1a", 0, 0, 0], ["Sn", "1b", 0.5, 0.5, 0.3931], ["O", "2c", 0.5, 0, 0.1491], ["F", "1a", 0, 0, 0.5771]], "relaxed_in": "r²SCAN+rVV10", "starting_structure": "a calculated one from the Open Quantum Materials Database"}, "ground_state": {"method": "r²SCAN+rVV10", "program": "dft", "energy_above_hull_meV_per_atom": 100, "magnetic_order": "none"}, "run_times": {"this_property": ["HSE06 single point (5 atoms, 64 k-points): 6 s on 16 vCPUs (Intel Xeon).", "HSE06 DFPT permittivity and Born charges with their ground state (5 atoms, 64 k-points, further k-points of its own for the field's response): 18 s on 16 vCPUs (Intel Xeon).", "Together these used 6.4 vCPU-minutes."]}}